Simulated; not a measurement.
{"formula": "Sr3Cu2FeO9", "space_group": "P-3m1", "property": "orbital make-up of the electronic states", "method": {"name": "r²SCAN, with Löwdin's projections of the states", "program": "our DFT code", "known_error": "In our tests on 61 crystals, our DFT code and VASP agreed within 0.05 eV on a centre and 1 point on a share nine times in ten, but another choice of orbitals often changes a share by 10 to 60% of itself, and typically moves a centre by 0.1 eV, or by 0.3 for an early metal's d and 0.7 for a metal's p."}, "notes": ["Our DFT code projects the states on free atoms' orbitals, made orthogonal by Löwdin's method, and our own script averages over energy, so counts and shares are approximate.", "A shell's centre is the mean energy of the middle 80% of its filled states, over all its element's atoms, and its marks are the means around their 10% and 90% points. Its count includes its share of the bonds, so a formally empty shell has one too.", "What a shell has below the lowest energy that is counted, as in the 2s bands of N, O and F, is left out, so its count can be short.", "Energies are from the Fermi level, and states are counted down to −12 eV. A shell may have gaps between its marks, so its centre is a mean and needn't be a level. Weight in a distant band can pull a mark far out, and the centre too.", "Densities of states are of both spins, and are converged to about 5%, except beside narrow peaks and in dips. Those at the Fermi level are averaged over about 0.1 eV, so beside a steep edge they take in its tail.", "The rest of the states lies in shells that aren't named, such as most elements' outer s, or in no orbital, as between the atoms. Most metals' empty p shells aren't projected on, so their neighbours' counts and shares take in part of that weight.", "The empty d shell of Sr is projected on for the shares, and not for the counts.", "The d shell of Sr is wide enough to take in part of the neighbours' states, so its weight at the Fermi level can be too high.", "The remaining notes are on the crystal's structure and ground state.", "r²SCAN binds monovalent Cu in oxides too weakly against divalent Cu and the metal, by about 0.1 eV for each Cu atom in our test against measurement. So it makes Cu₂O unstable against CuO and Cu, though the real one is stable.", "Without a U, r²SCAN can turn an insulating oxide or halide with moments into a metal.", "r²SCAN can give a metal moments that are too large, or that the real one lacks, and can choose the wrong order."], "values": {"filled_shells": {"Cu 3d": {"electrons_per_atom": 8.9, "centre_eV": -3.4, "lower_mark_eV": -5.3, "upper_mark_eV": -1.0}, "Fe 3d": {"electrons_per_atom": 5.7, "centre_eV": -4.29, "lower_mark_eV": -5.9, "upper_mark_eV": -1.3}, "O 2p": {"electrons_per_atom": 5.0, "centre_eV": -2.34, "lower_mark_eV": -5.3, "upper_mark_eV": -0.5}}, "states_at_the_fermi_level_per_eV_per_atom": 0.44, "mean_states_per_eV_per_atom_in_ranges_from_the_fermi_level": {"−1.5 to 0 eV": 1.14, "−0.3 to 0 eV": 0.55, "0 to 0.3 eV": 0.22, "0 to 1.5 eV": 0.2}, "shares_at_the_fermi_level_percent": {"O 2p": 91, "Cu 3d": 5, "Sr 4d": 2, "the rest": 1}, "states_at_the_fermi_level_per_eV_per_atom_of_its_element": {"Sr 4d": 0.033, "Cu 3d": 0.17, "Fe 3d": 0.031, "O 2p": 0.67}}, "structure": {"cell": {"a": 5.409, "c": 6.664}, "sites": [["Sr", "1a", 0, 0, 0], ["Sr", "2d", "1/3", "2/3", 0.3285], ["Cu", "2d", "1/3", "2/3", 0.8369], ["Fe", "1b", 0, 0, 0.5], ["O", "3e", 0.5, 0, 0], ["O", "6i", 0.1617, 0.8383, 0.6592]], "relaxed_in": "r²SCAN", "starting_structure": "a calculated one from the Alexandria database"}, "ground_state": {"method": "r²SCAN", "program": "our DFT code", "energy_above_hull_meV_per_atom": 73, "magnetic_order": "antiferromagnetic"}, "notes_on_the_results": {"notes": ["Within 1.5 eV of the Fermi level the density of states, per eV and atom and averaged over about 0.1 eV, is highest (1.84) at −1.10 eV. It stays above half of that from −1.73 to −0.43 eV, which reaches beyond those 1.5 eV. Within 1.5 eV of the Fermi level it is lowest (0.044) at +0.30 eV."]}, "run_times": {"this_property": ["Our DFT code, r²SCAN single point with density of states, 2 runs (30 atoms, 192 k-points, 980-point k-mesh for the density of states, spin-polarised): 43 to 76 s each on 16 vCPUs.", "Of these, the runs added for the analysis of the shells (methods run: r²SCAN) used 11 vCPU-minutes.", "Of these, the runs added for the analysis of the Fermi level (methods run: r²SCAN) used 20 vCPU-minutes.", "A calculation may also rest on runs that weren't added for it."]}}